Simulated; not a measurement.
{"formula": "MoNi9Ge2", "space_group": "P4/mmm", "property": "orbital make-up of the electronic states", "method": {"name": "r²SCAN, with Löwdin's projections of the states", "program": "our DFT code", "known_error": "In our tests on 61 crystals, our DFT code and VASP agreed within 0.05 eV on a centre and 1 point on a share nine times in ten, but another choice of orbitals often changes a share by 10 to 60% of itself, and typically moves a centre by 0.1 eV, or by 0.3 for an early metal's d and 0.7 for a metal's p."}, "notes": ["Our DFT code projects the states on free atoms' orbitals, made orthogonal by Löwdin's method, and our own script averages over energy, so counts and shares are approximate.", "A shell's centre is the mean energy of the middle 80% of its filled states, over all its element's atoms, and its marks are the means around their 10% and 90% points. Its count includes its share of the bonds, so a formally empty shell has one too.", "Energies are from the Fermi level, and states are counted down to −12 eV, or −17 for Mo 4d, Ge 4s and Ge 4p. A shell may have gaps between its marks, so its centre is a mean and needn't be a level. Weight in a distant band can pull a mark far out, and the centre too.", "Densities of states are of both spins, and are converged to about 5%, except beside narrow peaks and in dips. Those at the Fermi level are averaged over about 0.1 eV, so beside a steep edge they take in its tail.", "The rest of the states lies in shells that aren't named, such as most elements' outer s, or in no orbital, as between the atoms. Most metals' empty p shells aren't projected on, so their neighbours' counts and shares take in part of that weight."], "structure": {"cell": {"a": 3.554, "c": 10.677}, "sites": [["Mo", "1a", 0, 0, 0], ["Ni", "1c", 0.5, 0.5, 0], ["Ni", "2e", 0, 0.5, 0.5], ["Ni", "2h", 0.5, 0.5, 0.3336], ["Ni", "4i", 0, 0.5, 0.1676], ["Ge", "2g", 0, 0, 0.3386]], "relaxed_in": "r²SCAN", "starting_structure": "a calculated one from the Alexandria database"}, "values": {"filled_shells": {"Mo 4d": {"electrons_per_atom": 5.4, "centre_eV": -3.89, "lower_mark_eV": -5.8, "upper_mark_eV": -1.0}, "Ni 3d": {"electrons_per_atom": 8.9, "centre_eV": -2.39, "lower_mark_eV": -4.4, "upper_mark_eV": -0.9}, "Ge 4s": {"electrons_per_atom": 1.5, "centre_eV": -10.15, "lower_mark_eV": -12.0, "upper_mark_eV": -4.2}, "Ge 4p": {"electrons_per_atom": 3.1, "centre_eV": -5.14, "lower_mark_eV": -7.5, "upper_mark_eV": -2.2}}, "states_at_the_fermi_level_per_eV_per_atom": 0.79, "mean_states_per_eV_per_atom_in_ranges_from_the_fermi_level": {"−1.5 to 0 eV": 1.26, "−0.3 to 0 eV": 0.45, "0 to 0.3 eV": 1.06, "0 to 1.5 eV": 0.7}, "shares_at_the_fermi_level_percent": {"Ni 3d": 65, "Mo 4d": 23, "Ge 4p": 9, "the rest": 4}, "states_at_the_fermi_level_per_eV_per_atom_of_its_element": {"Mo 4d": 2.16, "Ni 3d": 0.68, "Ge 4s": 0.015, "Ge 4p": 0.4}}, "ground_state": {"method": "r²SCAN", "program": "our DFT code", "energy_above_hull_meV_per_atom": 40, "magnetic_order": "none"}, "notes_on_the_results": {"notes": ["Within 1.5 eV of the Fermi level the density of states, per eV and atom and averaged over about 0.1 eV, is highest (2.83) at the lower end of that range. Within 1.5 eV of the Fermi level it is lowest (0.28) at −0.25 eV."]}, "run_times": {"this_property": ["Our DFT code, r²SCAN single point with density of states (12 atoms, 400 k-points, 2,166-point k-mesh for the density of states): 21 s on 16 vCPUs (Intel Xeon)."]}}